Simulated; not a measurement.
{"formula": "ThCl4", "space_group": "I4_1/amd", "property": "point defect", "of": {"defect": "Y on Th's site"}, "method": {"name": "r²SCAN+rVV10 supercell at one k-point, searched from several starting structures in PBEsol, corrected for its size, and set against HSE06's band edges", "program": "VASP 6.6.1, with our DFT code for the band edges and the permittivity, and pydefect 0.10.1 for the correction", "known_error": "Twenty-four acceptors' levels were 0.26 eV from measured ones on average, and mostly too deep, and localised holes were up to 0.8 eV too deep; formation energies were 0.5 eV off for Schottky and Frenkel pairs, nearly all in halides, and a like calculation of neutral oxygen vacancies was 0.8 eV off."}, "notes": ["Charges from +3 to −1 were calculated, in a supercell of 50 atoms whose images lie 11.3 Å apart. There, at one mean-value k-point, away from Γ, VASP relaxed 16 defect structures with PBEsol, and then, with r²SCAN+rVV10, the best at each charge that the defect held. A relaxation stops, often at its first step in the second functional, once it is predicted to gain under 4 meV more in the first or 8 meV in the second, and that gain is counted. One that runs out of steps may have up to 50 meV left. The size correction (after Kumagai and Oba) uses a static permittivity of 6.5 to 11.2 by axis.", "Only the nearest neighbours are listed, so longer bonds may be left out. Where Y has a partly filled d shell, its levels are less sure, since r²SCAN misplaces such a shell. HSE06 often makes so wide a gap too narrow, by a few tenths of an eV or, in the widest, by over 2 eV, so levels may lie further from one edge or both than is given, and one just inside the true gap may be missed. The edges' error also passes into the formation energies of charged states, and of those with a shallow or localised carrier.", "The remaining notes are on the crystal's structure and ground state.", "A real form can lie above another if it is made at high pressure or temperature. DFT can also misrank two forms, as r²SCAN puts rutile above anatase, and hcp Co above bcc.", "The gap of a halide in r²SCAN+rVV10 is typically 25 to 35% too narrow, by our tests.", "With spin–orbit coupling a gap in r²SCAN+rVV10 is usually too narrow, so it needn't be nearer the real one than the gap without."], "caution": "Some of these results are doubtful; see the notes after them.", "values": {"host_band_gap_eV": 5.32, "stable_charges": [0, -1], "further_charges_may_be_stable": true, "transition_levels": [{"charges": "0/-1", "above_valence_band_eV": 1.36, "below_conduction_band_eV": 3.96, "kind": "hole localised at the defect"}], "formation_energy_with_fermi_level_at_valence_band_top_eV": {"0": 1.36, "-1": 2.72}, "formation_energy_with_fermi_level_in_mid_gap_eV": 0.06, "growth_for_these_energies": {"favours_the_defect": "most", "chemical_potentials_from_elements_at_0_K_eV": {"Y": -7.22, "Th": -8.07}, "in_equilibrium_with": ["Cl₂ gas at 1000 K and 1 bar", "solid YCl₃ from our own calculations"]}, "unpaired_electrons": {"0": 1, "-1": 0}, "capture_of_a_carrier": {"charge_before": 0, "captures": "electron", "zero_phonon_line_eV": 3.96, "relaxation_energy_eV": 1.61, "mean_phonon_energy_meV": 27, "huang_rhys_factor": 58.9, "classical_barrier_to_nonradiative_capture_eV": 0.86, "emission_peak_if_radiative_eV": 2.35, "emission_width_at_300_K_eV": 0.71}}, "structure": {"origin_choice": 2, "cell": {"a": 8.508, "c": 7.46}, "sites": [["Th", "4a", 0, 0.75, 0.125], ["Cl", "16h", 0, 0.0629, 0.2024]], "relaxed_in": "r²SCAN+rVV10", "starting_structure": "a measured one from the Crystallography Open Database"}, "ground_state": {"method": "r²SCAN+rVV10", "program": "our DFT code", "energy_above_hull_meV_per_atom": 14, "magnetic_order": "none"}, "notes_on_the_results": {"notes": ["Aligned by the mean electrostatic potential, HSE06's valence-band top lies 0.52 eV below r²SCAN+rVV10's, and its conduction-band bottom 0.57 eV above r²SCAN+rVV10's, whose gap is 4.22 eV with the supercell's settings. These values leave out spin–orbit coupling, which narrows the ground state's gap by 0.13 eV. Unless it is said below, a deep level stays put while those edges move, so its depth changes by that edge's shift.", "At the level (0/−1) the hole is localised on a pair of Cl that were 3.19 Å apart. Its energy is taken from the orbital that it empties, in the distorted cell with that orbital filled, since r²SCAN would spread it out, and moves with the valence-band top from r²SCAN to HSE06. It isn't known whether the defect can turn positive, since no starting structure put a second hole into the first one's distortion.", "At a charge of −1, it has 8 Cl at 2.68 to 2.94 Å, where Th had 8 Cl at 2.72 to 2.92 Å. At a charge of 0 the defect has the localised hole. It is shared by two Cl, which close from 3.19 to 2.64 Å and hold 47% of its orbital each.", "At a charge of 0 the defect can capture an electron from the conduction-band bottom, which frees 3.96 eV. The atoms then move, by 7.9 amu^½ Å in mass-weighted distance, and give 1.61 eV to phonons, so the emission peaks at 2.35 eV. Of that relaxation, 0.30 eV is the correction for the cell's size, mostly for the ions' polarisation beyond it. The motion and its forces are only those within the cell. By the forces that set off that motion, the phonons' mean energy is 27 meV, and so the Huang–Rhys factor is 59. That makes the band 0.49 eV wide at half its height in the cold, and 0.71 eV at 300 K. The two states' parabolas cross 0.86 eV up, which is the classical barrier to capture without light. Any error in HSE06's gap passes into these energies. Stiff modes rule the phonons' mean energy, so the Huang–Rhys factor is a lower bound. The electron is taken from its band's edge, though by this method it first traps itself in this crystal, by 0.61 eV, which would lower the zero-phonon line by as much. In our tests in GaN, this method's emission peaks were 0.15 to 0.9 eV too low.", "Much of the conduction-band bottom lies on Th, whose 5f levels r²SCAN+rVV10 misplaces, so the defect's levels are less sure than usual.", "These further numbers aren't settled. A state at a charge of +1 isn't counted, since this method can't put a further, loosely held hole on the same footing as the trapped first one. If it is counted, then by r²SCAN+rVV10's own states, at +1, 0 and −1, without the trapped one, (+1/0) lies 0.09 eV above the valence-band top.", "By this method a hole also traps itself in the perfect crystal, by 0.72 eV, so no more than the rest of its depth binds it to the defect.", "Cl₂ is taken as no richer than at 1000 K and 1 bar, and all else is at 0 K. With the Fermi level less than 2.59 eV below the conduction-band bottom its energy is below zero, so it would form until it had pushed the Fermi level back.", "The remaining notes are on the crystal's structure and ground state.", "The crystal lies 14 meV per atom above another structure of this formula, one from the Materials Project in space group I4_1/a."]}, "run_times": {"this_property": ["Our DFT code, r²SCAN single point, 2 runs (10 atoms): 5 s (32 k-points) and 11 s (144 k-points) on 4 vCPUs (AMD EPYC).", "Our DFT code, r²SCAN single point with band energies, 3 runs (10 atoms, 32 k-points): from 6 s (bands at 17 k-points) to 11 s (bands at 18 k-points) on 4 vCPUs (AMD EPYC), summing to 25 s.", "Our DFT code, HSE06 single point with band energies, 2 runs (10 atoms, 3×3×3 k-mesh): 25 s (bands at 1 k-point) and 33 s (bands at 2 k-points) on 16 vCPUs (AMD EPYC).", "Our DFT code, r²SCAN single point with band energies (10 atoms, 4×4×4 k-mesh, bands at 4 k-points): 8 s on 4 vCPUs (AMD EPYC).", "Our DFT code, r²SCAN DFPT Γ-point phonons, permittivity and Born charges with their ground state (10 atoms, 32 k-points, further k-points of its own for the field's response): 18 s on 16 vCPUs (AMD EPYC).", "pydefect, finite-size charge corrections, 21 runs: 2 to 3 s each on 4 vCPUs, summing to 47 s.", "Its runs, timed or not, include those on the perfect crystal, and any on an element, but not those behind its hull of competing phases."]}}